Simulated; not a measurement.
{"formula": "ScAg3Au12", "space_group": "P4/mmm", "property": "Mössbauer parameters", "of": {"nucleus": "197Au"}, "method": {"name": "r²SCAN", "program": "dft", "known_error": "Those of linear gold(I) were 11 to 38% too small, and those of square-planar gold(III) up to 1.9 mm/s off, most of all where the measured one is near zero."}, "notes": ["Spin–orbit coupling is left out, which can move the gradients at and beside Au. In our tests it moved some heavy elements' by next to nothing, and Bi's in Bi₂Se₃ by over half."], "caution": "Some of these results are doubtful; see the notes after them.", "structure": {"cell": {"a": 4.146, "c": 16.365}, "sites": [["Sc", "1a", 0, 0, 0], ["Ag", "1b", 0, 0, 0.5], ["Ag", "2g", 0, 0, 0.2519], ["Au", "1c", 0.5, 0.5, 0], ["Au", "1d", 0.5, 0.5, 0.5], ["Au", "2h", 0.5, 0.5, 0.251], ["Au", "4i", 0, 0.5, 0.1246], ["Au", "4i", 0, 0.5, 0.3757]], "relaxed_in": "r²SCAN", "starting_structure": "a calculated one from the Alexandria database"}, "values": {"sites": {"Au1": {"isomer_shift_mm_per_s": null, "quadrupole_splitting_mm_per_s": -0.85, "Vzz_1e21_V_per_m2": -7.97, "asymmetry": 0, "Vzz_axis": "along c"}, "Au2": {"isomer_shift_mm_per_s": null, "quadrupole_splitting_mm_per_s": -0.36, "Vzz_1e21_V_per_m2": -3.4, "asymmetry": 0, "Vzz_axis": "along c"}, "Au3": {"isomer_shift_mm_per_s": null, "quadrupole_splitting_mm_per_s": -0.28, "Vzz_1e21_V_per_m2": -2.68, "asymmetry": 0, "Vzz_axis": "along c"}, "Au4": {"isomer_shift_mm_per_s": null, "quadrupole_splitting_mm_per_s": -0.63, "Vzz_1e21_V_per_m2": -5.5, "asymmetry": 0.72, "Vzz_axis": "at right angles to c"}, "Au5": {"isomer_shift_mm_per_s": null, "quadrupole_splitting_mm_per_s": -0.38, "Vzz_1e21_V_per_m2": -3.53, "asymmetry": 0.19, "Vzz_axis": "at right angles to c"}}}, "ground_state": {"method": "r²SCAN", "program": "dft", "energy_above_hull_meV_per_atom": 33, "magnetic_order": "none"}, "notes_on_the_results": {"notes": ["The parameters are for atoms at rest. Velocities are for the γ ray of 77.3 keV. The splitting has the sign of eQVzz, for the ground level's tabulated quadrupole moment Q of +547 mb (Stone, IAEA, INDC(NDS)-0833, 2021). A site's number counts its element's sites in the structure's order.", "At Au1 the isomer shift comes out as +2.19 mm/s.", "At Au2 the isomer shift comes out as −0.17 mm/s.", "At Au3 the isomer shift comes out as −0.07 mm/s.", "At Au3, a coarser mesh of k-points changes the quadrupole splitting by 0.02 mm/s.", "At Au4 the isomer shift comes out as +1.44 mm/s.", "At Au5 the isomer shift comes out as −0.20 mm/s.", "At Au5, a coarser mesh of k-points changes the quadrupole splitting by 0.09 mm/s.", "By Löwdin's projections in the DFT code, Au1's d orbitals hold 9.67 electrons, and dxy + dx²−y² − (dxz + dyz)/2 − dz² is −0.03, with z along the axis of Vzz; Au4's d orbitals hold 9.71 electrons, and dxy + dx²−y² − (dxz + dyz)/2 − dz² is −0.02, with z along the axis of Vzz; Au5's d orbitals hold 9.79 electrons, and dxy + dx²−y² − (dxz + dyz)/2 − dz² is +0.01, with z along the axis of Vzz. These counts move charge from anions to cations, so they compare only between sites with like neighbours, and to about 0.03 electron. A positive imbalance makes Vzz more positive, but uneven p orbitals, which aren't counted, often outweigh it.", "The isomer shift is against a source in Pt, from the density at the nucleus by a straight line that is fitted to the measured shifts of 12 sites. It misses those by nearly a fifth of their range, so the shift isn't given as a value."]}, "run_times": {"this_property": ["r²SCAN single point with electric field gradients (16 atoms, 676 k-points): 52 s on 4 vCPUs (Intel Xeon).", "r²SCAN single point with electric field gradients on a coarser k-mesh as a check (16 atoms, 288 k-points): 44 s on 4 vCPUs (Intel Xeon).", "r²SCAN single point (16 atoms, 768 k-points): 29 s on 16 vCPUs (AMD EPYC).", "Together these used 14 vCPU-minutes."]}}